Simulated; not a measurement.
{"formula": "Y3Co2Ag", "space_group": "P4/mmm", "property": "relaxed structure and formation energy", "method": {"name": "r²SCAN", "program": "dft", "known_error": "On magnetic metals in our tests, it missed measured formation enthalpies by 0.08 eV per atom and volumes by 2% on average. Its competing phases and elements may have used any of our builds. Put on one zero, their energies agreed within 0.13 meV per atom in nine of ten, but about one magnetic run in fifty ended in another state."}, "notes": ["A learned potential took the relaxation's first steps, and DFT finished it. No distortion of lower symmetry was looked for, except any that an order of spins or orbitals brings, so the crystal may be unstable against one.", "The hull is built from a list of measured and predicted phases of these elements, in the same method. Most of those were relaxed by a learned potential and then loosely by DFT, which in a few left the potential's cell as it was.", "In our tests the cohesive energies of 22 transition metals missed by 0.4 eV per atom on average, and a compound carries its elements' errors in proportion.", "The states at the Fermi level are averaged over about 0.1 eV.", "A label such as Y1 counts that element's sites, in the structure's order.", "The formation energy is relative to hcp Y (ferromagnetic in r²SCAN, unlike the real metal; the moments lower that metal by about 40 meV per Y atom), ferromagnetic fcc Co (lower in r²SCAN than its usual form) and fcc Ag.", "Our list of phases has no other structure of this formula, so none was compared.", "r²SCAN puts the magnetic metals Cr, Fe and Co too low in energy beside many of their compounds, so one that has been made can seem unstable, most of all where that element is among its competing phases. In our tests, the formation energies of CoSb, Co₂P, Zr₂Co, HfCo₂, FeGe, FeSi and Cr₃Si lay about 0.1 to 0.2 eV per atom above measured ones, but those of Pt's alloys with Cr or Fe (CrPt₃, FePt, FePt₃ and Fe₃Pt) lay about as far below.", "r²SCAN can give a metal moments that are too large, or that the real one lacks, and can choose the wrong order."], "structure": {"cell": {"a": 3.429, "c": 10.695}, "sites": [["Y", "1a", 0, 0, 0], ["Y", "2g", 0, 0, 0.3123], ["Co", "2h", 0.5, 0.5, 0.1621], ["Ag", "1d", 0.5, 0.5, 0.5]], "relaxed_in": "r²SCAN", "before_relaxation": {"source": "a calculated one from the Alexandria database", "space_group": "P4/mmm", "cell": {"a": 3.376, "c": 10.882}, "sites": [["Y", "1a", 0, 0, 0], ["Y", "2g", 0, 0, 0.3063], ["Co", "2h", 0.5, 0.5, 0.1588], ["Ag", "1d", 0.5, 0.5, 0.5]]}}, "values": {"formation_energy_eV_per_atom": -0.19, "energy_above_hull_meV_per_atom": 0, "cohesive_energy_eV_per_atom": 4.3, "band_gap_eV": 0.0, "states_at_fermi_level_per_eV_per_atom": 0.48, "unenhanced_sommerfeld_coefficient_mJ_per_K2_per_mol_of_atoms": 1.12, "density_g_per_cm3": 6.5, "volume_Å3_per_atom": 20.95, "magnetic_order": "antiferromagnetic", "kind_of_order_is_decided_in_this_method": true, "net_moment_μB_per_formula_unit": 0.0, "dimensions_of_bonding": 3, "is_polar": false, "nearest_neighbours_Å": {"Y–Co": 2.91, "Y–Ag": 3.15}, "neighbours": {"Y1": "8 Co at 2.98 Å and 6 Y (2 at 3.34 and 4 at 3.43 Å)", "Y2": "4 Co at 2.91 Å, 4 Ag at 3.15 Å and 5 Y (1 at 3.34 and 4 at 3.43 Å)", "Co": "8 Y (4 at 2.91 and 4 at 2.98 Å) [cube]", "Ag": "8 Y at 3.15 Å and 4 Ag at 3.43 Å"}, "shortest_distances_of_other_pairs_Å": {"Co–Co": 3.43, "Co–Ag": 3.61}, "lowest_mixture_of_other_formulas": [{"formula": "YCo", "space_group": "R-3m", "share_of_atoms": 0.667, "formation_energy_eV_per_atom": -0.116, "structure_is_from": "the Materials Project"}, {"formula": "YAg", "space_group": "Pm-3m", "share_of_atoms": 0.333, "formation_energy_eV_per_atom": -0.323, "structure_is_from": "the Materials Project"}], "energy_above_that_mixture_meV_per_atom": -5}, "run_times": {"relaxation_and_ground_state": ["The learned potential PET-OMat, first guess at the structure, which DFT may not use (6 atoms): 9 s on 4 vCPUs (AMD EPYC).", "r²SCAN single point, 14 runs: from 8 s (6 atoms, 384 k-points, light settings) to 33 s (12 atoms, 196 k-points, spin-polarised, light settings) on 4 vCPUs (AMD EPYC), summing to 4.9 min.", "r²SCAN single point, 5 runs (12 atoms, spin-polarised): from 12 s (200 k-points, light settings) to 17 s (392 k-points) on 16 vCPUs (AMD EPYC), summing to 72 s.", "r²SCAN relaxation, 3 runs (spin-polarised): from 9 s (6 atoms, 324 k-points, 6 steps) to 18 s (12 atoms, 144 k-points, 4 steps) on 16 vCPUs (AMD EPYC), summing to 40 s.", "r²SCAN single point with band energies (12 atoms, 392 k-points, bands at 100 k-points, spin-polarised): 21 s on 16 vCPUs (AMD EPYC).", "Together these used 56 vCPU-minutes."]}}